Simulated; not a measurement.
{"formula": "ScPtGe", "space_group": "Pnma", "property": "electric field gradients and quadrupole couplings", "method": {"name": "r²SCAN", "program": "dft", "known_error": "These runs use's own PAW data, which differ from the ground state's."}, "notes": ["The gradients are for atoms at rest. Vzz is the tensor's principal value of largest size. A coupling is the size of eQVzz/h, for the isotope's tabulated quadrupole moment Q (Stone, IAEA, INDC(NDS)-0833, 2021).", "Spin–orbit coupling is left out, which can move the gradients at and beside Pt. In our tests it moved some heavy elements' by next to nothing, and Bi's in Bi₂Se₃ by over half.", "We haven't compared a gradient at Pt with measurement, so the known error doesn't cover it."], "caution": "Some of these results are doubtful; see the notes after them.", "values": {"sites": {"Sc": {"Vzz_1e21_V_per_m2": 0.31, "asymmetry": 0.46, "isotope": "45Sc", "quadrupole_coupling_size_MHz": 1.67, "highest_NQR_line_MHz": 0.35}, "Pt": {"Vzz_1e21_V_per_m2": 14.8, "asymmetry": 0.06, "Vzz_axis": "at 82° to its shortest bond (to Ge)"}, "Ge": {"Vzz_1e21_V_per_m2": 7.18, "asymmetry": 0.23, "isotope": "73Ge", "quadrupole_coupling_size_MHz": 34.0, "highest_NQR_line_MHz": 5.64}}}, "structure": {"cell": {"a": 6.64, "b": 4.219, "c": 7.435}, "sites": [["Sc", "4c", 0.0016, 0.25, 0.2038], ["Pt", "4c", 0.2943, 0.25, 0.9167], ["Ge", "4c", 0.1943, 0.25, 0.5927]], "relaxed_in": "r²SCAN", "starting_structure": "a calculated one from the Materials Project"}, "ground_state": {"method": "r²SCAN", "program": "dft", "energy_above_hull_meV_per_atom": 0, "magnetic_order": "none"}, "notes_on_the_results": {"notes": ["Among the atoms of Pt, Vzz lies along 2 different directions.", "By Löwdin's projections in the DFT code, Pt's d orbitals hold 8.97 electrons, and dxy + dx²−y² − (dxz + dyz)/2 − dz² is −0.05, with z along the axis of Vzz. These counts move charge from anions to cations, so they compare only between sites with like neighbours, and to about 0.03 electron. A positive imbalance makes Vzz more positive, but uneven p orbitals, which aren't counted, often outweigh it.", "The gradient at Pt is what is left of large parts that cancel.", "At Sc and Ge, a coarser mesh of k-points may change the gradient by up to a quarter, or by 0.04 × 10²¹ V/m² where it is small.", "The remaining notes are on the crystal's structure and ground state.", "Learned potentials relaxed some other structures of this formula and put them higher, and DFT didn't calculate them, so one may still be lower."]}, "run_times": {"this_property": ["r²SCAN single point with electric field gradients (12 atoms, 896 k-points): 2.0 min on 4 vCPUs (Intel Xeon).", "r²SCAN single point with electric field gradients on a coarser k-mesh as a check (12 atoms, 432 k-points): 96 s on 4 vCPUs (Intel Xeon).", "r²SCAN single point (12 atoms, 432 k-points): 14 s on 16 vCPUs (AMD EPYC).", "Together these used 18 vCPU-minutes."]}}